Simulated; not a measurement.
{"formula": "FeV(PO4)2", "space_group": "P1", "property": "relaxed structure and formation energy", "method": {"name": "r²SCAN+U (U = 2.5 eV on Fe and 1 eV on V)", "program": "dft", "known_error": "On oxides and halides with a U in our tests, it missed measured formation enthalpies by 0.03 eV per atom and volumes by 1% on average. Its competing phases and elements may have used any of our builds. Put on one zero, their energies agreed within 0.13 meV per atom in nine of ten, but about one magnetic run in fifty ended in another state."}, "notes": ["A learned potential took the relaxation's first steps, and DFT finished it. No distortion of lower symmetry was looked for, except any that an order of spins or orbitals brings, so the crystal may be unstable against one.", "The hull is built from a list of measured and predicted phases of these elements, in the same method. Most of those were relaxed by a learned potential and then loosely by DFT, which in a few left the potential's cell as it was.", "The energies of the metals with a U, and of O₂, F₂ and Cl₂, each have a shift that is fitted to measured formation enthalpies.", "A label such as Fe1 counts that element's sites, in the structure's order.", "The formation energy is relative to Fe's fitted energy, V's fitted energy, black P (measured enthalpies usually start from red P or else from white P, which lies higher) and O₂'s fitted energy.", "Our list of phases has no other structure of this formula, so none was compared.", "The relaxed crystal is itself among the listed phases, one from the Materials Project.", "In our tests on oxides, the gap in r²SCAN with a U missed measured ones by 0.5 eV on average, and was about as often too wide as too narrow.", "r²SCAN+U can choose the wrong magnetic order, or give one to a crystal that really has none.", "With a U, an order of the d orbitals can distort a crystal far more than it really does."], "caution": "Some of these results are doubtful; see the notes after them.", "values": {"formation_energy_eV_per_atom": -2.367, "energy_above_hull_meV_per_atom": 18, "band_gap_eV": 0.49, "gap_is_direct": false, "least_direct_gap_eV": 0.54, "density_g_per_cm3": 3.42, "volume_Å3_per_atom": 12.01, "magnetic_order": "ferrimagnetic", "kind_of_order_is_decided_in_this_method": false, "net_moment_μB_per_formula_unit": 1.0, "dimensions_of_bonding": 3, "is_polar": true, "nearest_neighbours_Å": {"P–O": 1.5, "V–O": 1.85, "Fe–O": 1.92}, "neighbours": {"Fe1 and Fe3": "6 O at 2.13 to 2.22 Å", "Fe2": "6 O at 1.92 to 2.12 Å [FeO₆ octahedron, uneven bonds, angles 78 to 100°]", "V1": "6 O at 1.93 to 2.08 Å [VO₆ octahedron, angles 80 to 97°]", "V2 and V3": "6 O at 1.85 to 2.00 Å [VO₆ octahedron, angles 81 to 97°]", "P1, P2, P3, P4, P5 and P6": "4 O at 1.50 to 1.56 Å", "O1, O6 and O21": "1 P at 1.53 Å and 2 Fe at 2.06 to 2.18 Å", "O2, O5, O9, O10, O13, O14, O17, O18 and O22": "1 P at 1.53 to 1.56 Å, 1 V at 1.95 to 2.08 Å and 1 Fe at 2.13 to 2.22 Å", "O3, O7, O11, O12, O15, O16, O19, O20 and O24": "1 P at 1.50 to 1.54 Å and 1 V at 1.85 to 1.97 Å (P–O–V 151 to 156°)", "O4, O8 and O23": "1 P at 1.51 Å and 1 Fe at 1.92 to 1.93 Å (P–O–Fe 148 to 153°)"}, "shortest_distances_of_other_pairs_Å": {"Fe–V": 2.92, "Fe–Fe": 2.95}, "lowest_mixture_of_other_formulas": [{"formula": "VPO4", "space_group": "Cmcm", "share_of_atoms": 0.5, "formation_energy_eV_per_atom": -2.574, "structure_is_from": "the Materials Project"}, {"formula": "FePO4", "space_group": "P-1", "share_of_atoms": 0.5, "formation_energy_eV_per_atom": -2.197, "structure_is_from": "the Materials Project"}], "energy_above_that_mixture_meV_per_atom": 18}, "structure": {"cell": {"a": 8.406, "b": 8.413, "c": 8.484, "alpha": 60.72, "beta": 60.83, "gamma": 61.01}, "sites": [["Fe", "1a", 0, 0, 0], ["Fe", "1a", 0.1442, 0.1418, 0.1458], ["Fe", "1a", 0.5005, 0.4995, 0.5035], ["V", "1a", 0.3576, 0.3589, 0.3606], ["V", "1a", 0.6434, 0.6428, 0.6444], ["V", "1a", 0.8563, 0.8566, 0.8577], ["P", "1a", 0.0409, 0.4586, 0.7521], ["P", "1a", 0.2501, 0.9565, 0.545], ["P", "1a", 0.4592, 0.7487, 0.0416], ["P", "1a", 0.543, 0.2488, 0.9577], ["P", "1a", 0.751, 0.0395, 0.4591], ["P", "1a", 0.9563, 0.5428, 0.2508], ["O", "1a", 0.0467, 0.2624, 0.911], ["O", "1a", 0.0843, 0.935, 0.7407], ["O", "1a", 0.1154, 0.5079, 0.3117], ["O", "1a", 0.1942, 0.9901, 0.3843], ["O", "1a", 0.2378, 0.4514, 0.594], ["O", "1a", 0.2634, 0.9069, 0.0529], ["O", "1a", 0.3067, 0.1168, 0.5153], ["O", "1a", 0.3841, 0.1917, 0.9847], ["O", "1a", 0.4121, 0.7579, 0.5695], ["O", "1a", 0.4517, 0.5861, 0.2356], ["O", "1a", 0.5087, 0.3021, 0.1192], ["O", "1a", 0.5089, 0.6773, 0.8832], ["O", "1a", 0.566, 0.4149, 0.7611], ["O", "1a", 0.5915, 0.2355, 0.4487], ["O", "1a", 0.6173, 0.8211, 0.9981], ["O", "1a", 0.6761, 0.8821, 0.5054], ["O", "1a", 0.7423, 0.0866, 0.9317], ["O", "1a", 0.7575, 0.5639, 0.4139], ["O", "1a", 0.8206, 0.9908, 0.619], ["O", "1a", 0.8848, 0.5078, 0.6759], ["O", "1a", 0.9128, 0.0456, 0.2667], ["O", "1a", 0.9371, 0.7417, 0.0874], ["O", "1a", 0.9884, 0.3841, 0.1919], ["O", "1a", 0.9929, 0.6158, 0.8262]], "relaxed_in": "r²SCAN+U (U = 2.5 eV on Fe and 1 eV on V)", "before_relaxation": {"source": "a calculated one from the Materials Project", "space_group": "R3", "cell": {"a": 8.663, "c": 20.648}, "sites": [["Fe", "3a", 0, 0, 0], ["Fe", "3a", 0, 0, 0.1422], ["Fe", "3a", 0, 0, 0.4992], ["V", "3a", 0, 0, 0.356], ["V", "3a", 0, 0, 0.6417], ["V", "3a", 0, 0, 0.8572], ["P", "9b", 0.0403, 0.6669, 0.9155], ["P", "9b", 0.0416, 0.3746, 0.4152], ["O", "9b", 0.001, 0.1928, 0.81], ["O", "9b", 0.0011, 0.8075, 0.3106], ["O", "9b", 0.0175, 0.834, 0.9229], ["O", "9b", 0.0203, 0.1849, 0.4218], ["O", "9b", 0.1358, 0.6674, 0.8539], ["O", "9b", 0.1468, 0.4723, 0.3539], ["O", "9b", 0.1662, 0.4783, 0.7399], ["O", "9b", 0.1677, 0.6833, 0.2439]]}}, "notes_on_the_results": {"notes": ["The crystal's structure is within 0.1 Å of space group R3.", "The crystal's relaxation began in space group R3 with 36 atoms in the primitive cell, and didn't keep that symmetry.", "Through its 6 O, Fe1 shares faces with 1 Fe and 1 V, and corners with 6 P. Through its 6 O, Fe2 shares a face with 1 Fe, and corners with 6 P. Through its 6 O, Fe3 shares faces with 2 V, and corners with 6 P. Through its 6 O, each V shares a face with 1 Fe, and corners with 6 P. Through its 4 O, each P shares corners with 3 Fe and 3 V.", "The FePO₄ in the mixture lies 17 meV per atom below a measured form, which is in space group P3_121 (COD 1518115).", "The magnetic order is undecided, since the lowest states are too close to rank with confidence.", "Occupations of the d shells' natural orbitals, out of 1 for each spin, with U = 2.5 eV on Fe and 1 eV on V: Fe1, majority 1.00 × 2, 0.99 × 3 and minority 0.97, 0.09, 0.07, 0.02 × 2; Fe2, majority 1.00, 0.99 × 4 and minority 0.21, 0.20, 0.11, 0.10, 0.09; Fe3, majority 1.00 × 2, 0.99 × 3 and minority 0.98, 0.09, 0.07, 0.02 × 2; V1, majority 0.98, 0.97, 0.23, 0.20, 0.14 and minority 0.20, 0.19, 0.10, 0.07 × 2. Other sites are left out.", "The electrons with a U may settle in several states, and this is the lowest that a search found in this cell. The orbitals with a U have less symmetry than the starting structure, and the atoms were free to follow.", "The band gap is indirect, from a point near k = (0.25, 0.51, 0.61) to Γ. Both edges of the gap belong to the minority spin. The least direct gap within one spin lies at the zone-boundary point k = (0, 0.5, 0.5). Here k is in the reciprocal axes of the conventional cell."]}, "run_times": {"relaxation_and_ground_state": ["The learned potential PET-OMat, first guess at the structure, which DFT may not use (36 atoms): 12 s on 4 vCPUs (Intel Xeon).", "r²SCAN+U single point, 3 runs (36 atoms, 3×3×3 k-mesh, spin-polarised): 38 s to 10 min each on 16 vCPUs (AMD EPYC), summing to 21 min.", "r²SCAN+U search for the lowest filling of the orbitals, 3 runs (36 atoms, spin-polarised, light settings): from 6.5 min (8 k-points) to 34 min (9 k-points) on 4 vCPUs (AMD EPYC), summing to 60 min.", "r²SCAN+U single point, 91 runs: from 12 s (36 atoms, 3×3×3 k-mesh, light settings) to 11 min (72 atoms, 72 k-points, spin-polarised) on 16 vCPUs (AMD EPYC), summing to 2.1 h.", "r²SCAN+U relaxation, 11 runs (spin-polarised): from 4.6 min (36 atoms, 144 k-points, 2 steps) to 17 min (36 atoms, 98 k-points, 13 steps) on 16 vCPUs (AMD EPYC), summing to 77 min.", "r²SCAN+U single point with band energies, 2 runs (36 atoms, 144 k-points, spin-polarised): 2.8 min (bands at 59 k-points) and 5.0 min (bands at 230 k-points) on 16 vCPUs (AMD EPYC).", "Together these used 66 vCPU-hours."]}}